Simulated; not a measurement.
{"material": "Ga(010) on TiO₂(101) (rutile structure)", "family": "metal films on oxides and halides", "design": {"metal": "Ga(010)", "substrate": "TiO2(101)"}, "interface": "Ga(010) on TiO₂(101) (rutile structure)", "metal_structure": "α-gallium", "model": "A clean film on a clean face, at 0 K. It is strained to a common cell with at least six of its atoms to a layer, and never to a smaller one or a multiple of that, even where the two lattices match, so it usually meets the face at many different sites. The work of adhesion is the work to part them, or twice the metal's surface energy if that is less. The contact angle follows from it by the Young–Dupré equation.", "method": "r²SCAN+rVV10 with PAW at 450 eV, in the DFT code. The learned potential PET-MAD searched for the face's reconstruction and the film's placing, and DFT relaxed the lowest that it found, with the ceramic's lower half held and the film's outer layers rigid. There is no dipole correction. Each material's crystal and surface energy, and an insulator's band edges, were calculated once beforehand, and aren't among this design's timed runs.", "check_against_measurements": {"summary": "The work of adhesion was compared with published wetting, mostly read at second hand (Harding 1970, Ogino 1973, Li 1992, Gladkikh 2015, and others). Nearly all is of liquid drops, whose works were divided by 0.78, the median ratio of the liquids' measured tensions to the calculated surface energies. On 46 pairs, changes were 0.73 J/m² off, against 0.84 for predicting none, but changes of substrate alone were no better than predicting none, and Fe, Co and Ni on silica came out about 1 J/m² too low. So the least change is supported only for a change of metal. A single contact angle, fitted to all pairs, does better, at 0.60. Pairs that reacted in the laboratory were left out, though some are allowed here, such as Ti on MgO. The angle was not scored, and the height and the barrier are unchecked. Three pairs that were found later, on Y₂O₃ and BaTiO₃, were missed by 0.4 to 0.6 J/m², and leave those figures nearly as they are. Only 16 of the listed crystals were compared, so the rest are unchecked, as are films of Sb, Bi and compounds.", "properties": {"work of adhesion": {"bar": "missed, with an error in a change of 0.73 J/m² where at most 0.45 was allowed, and 73% of signs right where 80% were needed", "least_change_taken_as_resolved": "0.8 J/m²"}}, "failed": {"a work of adhesion's change between two substrates": "an error in a change of 0.68 J/m², against a bar of 0.45 and 0.60 for predicting no change"}}, "warnings": ["A barrier below about 1 eV may be no barrier at all, since r²SCAN's Fermi level stops near its own conduction edge, which lies up to 0.8 eV below HSE06's.", "There is no Hubbard U, and no spin unless the metal is a magnet, so electrons that pass to the oxide's cations are poorly described."], "caution": "Some of these results are doubtful; see the notes after them.", "work_of_adhesion_J_per_m2": 0.97, "work_to_part_J_per_m2": 0.97, "work_to_part_before_sides_relax_J_per_m2": 1.42, "work_to_part_by_PET_MAD_J_per_m2": 0.73, "given_back_as_sides_relax_J_per_m2": {"film": 0.08, "ceramic": 0.37}, "contact_angle_degrees": 106, "metal_surface_energy_J_per_m2": 1.32, "ceramic_surface_energy_mean_of_both_faces_J_per_m2": 1.44, "first_layer_above_highest_ceramic_atom_angstrom": 1.69, "first_layer_to_nearest_ceramic_atom": {"Ga–O": {"least_angstrom": 1.93, "mean_angstrom": 2.43, "film_atoms": 10, "film_atoms_near_the_least": 5, "near_means_within_angstrom": 0.35}, "Ga–Ti": {"least_angstrom": 2.85, "mean_angstrom": 3.05, "film_atoms": 10, "film_atoms_near_the_least": 8, "near_means_within_angstrom": 0.35}}, "in_the_top_angstrom_of_a_cell_of_the_bare_face": "2 O and 2 Ti", "area_angstrom2": 99.9, "film_principal_strains": [0.0206, -0.0223], "angle_as_laid_between_film_shortest_in_plane_bond_and_face_shortest_repeat_degrees": 55.3, "k_mesh": [6, 1, 1], "electron_barrier_with_HSE06_edges_eV": 0.45, "ceramic_HSE06_gap_on_its_mesh_eV": 3.39, "barrier_range_over_the_middle_atoms_eV": 0.55, "barrier_definition": "The bulk's HSE06 conduction edge, lined up on the electrostatic potential at the slab's middle atoms, less the slab's r²SCAN+rVV10 Fermi level. The range is the span of those atoms' line-ups. That span is between single sites of a thin, relaxed slab, and isn't the mean's error. In 173 test designs the innermost atoms alone moved the mean by at most about 0.25 eV.", "bulk_HSE06_and_r2SCAN_edges_seconds_on_16_CPUs": 7, "crystals": ["Ga is indexed in Cmce, with a = 4.461 Å, b = 7.564 Å, c = 4.491 Å, as DFT relaxed it."], "structure_relaxed_by_PET_MAD": {"cell_angstrom": [[0.0, 4.583, 0.0], [-21.807, 0.0, 0.0], [0.0, 0.0, 30.912]], "elements": ["O", "O", "O", "O", "O", "O", "O", "O", "Ti", "Ti", "Ti", "Ti", "Ti", "Ti", "Ti", "Ti", "O", "O", "O", "O", "O", "O", "O", "O", "O", "O", "O", "O", "O", "O", "O", "O", "Ti", "Ti", "Ti", "Ti", "Ti", "Ti", "Ti", "Ti", "O", "O", "O", "O", "O", "O", "O", "O", "O", "O", "O", "O", "O", "O", "O", "O", "Ti", "Ti", "Ti", "Ti", "Ti", "Ti", "Ti", "Ti", "O", "O", "O", "O", "O", "O", "O", "O", "O", "O", "O", "O", "O", "O", "O", "O", "Ti", "Ti", "Ti", "Ti", "Ti", "Ti", "Ti", "Ti", "O", "O", "O", "O", "O", "O", "O", "O", "Ga", "Ga", "Ga", "Ga", "Ga", "Ga", "Ga", "Ga", "Ga", "Ga", "Ga", "Ga", "Ga", "Ga", "Ga", "Ga", "Ga", "Ga", "Ga", "Ga", "Ga", "Ga", "Ga", "Ga", "Ga", "Ga", "Ga", "Ga", "Ga", "Ga", "Ga", "Ga", "Ga", "Ga", "Ga", "Ga", "Ga", "Ga", "Ga", "Ga", "Ga", "Ga", "Ga", "Ga", "Ga", "Ga", "Ga", "Ga", "Ga", "Ga", "Ga", "Ga", "Ga", "Ga", "Ga", "Ga", "Ga", "Ga", "Ga", "Ga"], "positions_angstrom": [[-4.374, 3.26, 5.5], [-9.826, 3.26, 5.5], [-15.277, 3.26, 5.5], [-20.729, 3.26, 5.5], [-1.648, 3.615, 5.5], [-7.1, 3.615, 5.5], [-12.551, 3.615, 5.5], [-18.003, 3.615, 5.5], [-3.099, 4.341, 6.308], [-8.551, 4.341, 6.308], [-14.002, 4.341, 6.308], [-19.454, 4.341, 6.308], [-0.374, 2.534, 6.308], [-5.825, 2.534, 6.308], [-11.277, 2.534, 6.308], [-16.728, 2.534, 6.308], [-2.025, 1.386, 6.947], [-7.477, 1.386, 6.947], [-12.928, 1.386, 6.947], [-18.38, 1.386, 6.947], [-4.751, 0.906, 6.947], [-10.203, 0.906, 6.947], [-15.654, 0.906, 6.947], [-21.106, 0.906, 6.947], [-0.508, 3.21, 7.987], [-5.959, 3.21, 7.987], [-11.411, 3.21, 7.987], [-16.863, 3.21, 7.987], [-3.234, 3.666, 7.987], [-8.685, 3.666, 7.987], [-14.137, 3.666, 7.987], [-19.589, 3.666, 7.987], [-4.836, 0.157, 8.648], [-10.287, 0.157, 8.648], [-15.739, 0.157, 8.648], [-21.191, 0.157, 8.648], [-2.11, 2.135, 8.649], [-7.561, 2.135, 8.649], [-13.013, 2.135, 8.649], [-18.465, 2.135, 8.649], [-3.622, 1.395, 9.462], [-9.074, 1.395, 9.462], [-14.526, 1.395, 9.462], [-19.977, 1.395, 9.462], [-0.896, 0.897, 9.462], [-6.348, 0.897, 9.462], [-11.8, 0.897, 9.462], [-17.251, 0.897, 9.462], [-2.086, 3.195, 10.443], [-7.56, 3.202, 10.471], [-13.022, 3.173, 10.452], [-18.441, 3.179, 10.457], [-4.839, 3.7, 10.456], [-10.274, 3.676, 10.447], [-15.726, 3.682, 10.461], [-21.174, 3.702, 10.451], [-0.899, 4.482, 11.276], [-6.359, 4.464, 11.232], [-11.797, 4.436, 11.168], [-17.244, 4.457, 11.204], [-3.584, 2.425, 11.178], [-9.052, 2.39, 11.24], [-14.55, 2.403, 11.246], [-20.015, 2.43, 11.175], [-5.205, 1.387, 11.885], [-10.615, 1.348, 11.95], [-16.092, 1.336, 12.03], [-21.549, 1.372, 11.924], [-2.446, 0.936, 11.98], [-7.882, 0.991, 12.055], [-13.401, 0.906, 11.911], [-18.82, 0.913, 11.91], [-3.737, 3.239, 12.899], [-9.183, 3.297, 12.982], [-14.651, 3.195, 13.002], [-20.055, 3.163, 12.939], [-0.96, 3.652, 12.977], [-6.445, 3.707, 13.0], [-11.937, 3.625, 12.884], [-17.357, 3.638, 12.982], [-2.688, 0.116, 13.646], [-8.135, 0.111, 13.695], [-13.548, 0.137, 13.543], [-19.065, 0.121, 13.502], [-5.34, 2.171, 13.49], [-10.905, 2.168, 13.562], [-16.338, 2.186, 13.671], [-21.699, 2.109, 13.624], [-1.301, 1.275, 14.604], [-6.581, 1.365, 14.641], [-12.201, 1.201, 14.31], [-17.799, 1.283, 14.56], [-4.013, 1.053, 14.333], [-9.502, 1.11, 14.597], [-14.848, 1.034, 14.613], [-20.431, 0.904, 14.359], [-14.366, 6.227, 16.374], [-18.514, 6.275, 16.341], [-23.071, 6.231, 16.474], [-27.599, 6.136, 16.413], [-31.696, 6.216, 16.42], [-16.382, 7.982, 16.287], [-20.829, 7.815, 16.224], [-25.298, 7.791, 16.197], [-29.638, 7.952, 16.25], [-33.928, 7.822, 16.172], [-14.257, 3.892, 17.858], [-18.631, 3.904, 17.796], [-23.058, 3.889, 17.838], [-27.46, 3.826, 17.797], [-31.808, 3.894, 17.861], [-16.457, 5.553, 17.814], [-20.812, 5.458, 17.742], [-25.297, 5.463, 17.763], [-29.654, 5.526, 17.858], [-33.949, 5.5, 17.74], [-16.515, 6.128, 20.205], [-20.876, 6.128, 20.205], [-25.238, 6.128, 20.205], [-29.599, 6.128, 20.205], [-33.96, 6.128, 20.205], [-14.334, 7.64, 20.205], [-18.696, 7.64, 20.205], [-23.057, 7.64, 20.205], [-27.418, 7.64, 20.205], [-31.78, 7.64, 20.205], [-16.515, 3.836, 21.63], [-20.876, 3.836, 21.63], [-25.238, 3.836, 21.63], [-29.599, 3.836, 21.63], [-33.96, 3.836, 21.63], [-14.334, 5.349, 21.63], [-18.696, 5.349, 21.63], [-23.057, 5.349, 21.63], [-27.418, 5.349, 21.63], [-31.78, 5.349, 21.63], [-14.334, 6.128, 23.987], [-18.696, 6.128, 23.987], [-23.057, 6.128, 23.987], [-27.418, 6.128, 23.987], [-31.78, 6.128, 23.987], [-16.515, 7.64, 23.987], [-20.876, 7.64, 23.987], [-25.238, 7.64, 23.987], [-29.599, 7.64, 23.987], [-33.96, 7.64, 23.987], [-14.334, 3.836, 25.412], [-18.696, 3.836, 25.412], [-23.057, 3.836, 25.412], [-27.418, 3.836, 25.412], [-31.78, 3.836, 25.412], [-16.515, 5.349, 25.412], [-20.876, 5.349, 25.412], [-25.238, 5.349, 25.412], [-29.599, 5.349, 25.412], [-33.96, 5.349, 25.412]]}, "structure_relaxed_by_DFT": {"cell_angstrom": [[0.0, 4.583, 0.0], [-21.807, 0.0, 0.0], [0.0, 0.0, 30.912]], "elements": ["O", "O", "O", "O", "O", "O", "O", "O", "Ti", "Ti", "Ti", "Ti", "Ti", "Ti", "Ti", "Ti", "O", "O", "O", "O", "O", "O", "O", "O", "O", "O", "O", "O", "O", "O", "O", "O", "Ti", "Ti", "Ti", "Ti", "Ti", "Ti", "Ti", "Ti", "O", "O", "O", "O", "O", "O", "O", "O", "O", "O", "O", "O", "O", "O", "O", "O", "Ti", "Ti", "Ti", "Ti", "Ti", "Ti", "Ti", "Ti", "O", "O", "O", "O", "O", "O", "O", "O", "O", "O", "O", "O", "O", "O", "O", "O", "Ti", "Ti", "Ti", "Ti", "Ti", "Ti", "Ti", "Ti", "O", "O", "O", "O", "O", "O", "O", "O", "Ga", "Ga", "Ga", "Ga", "Ga", "Ga", "Ga", "Ga", "Ga", "Ga", "Ga", "Ga", "Ga", "Ga", "Ga", "Ga", "Ga", "Ga", "Ga", "Ga", "Ga", "Ga", "Ga", "Ga", "Ga", "Ga", "Ga", "Ga", "Ga", "Ga", "Ga", "Ga", "Ga", "Ga", "Ga", "Ga", "Ga", "Ga", "Ga", "Ga", "Ga", "Ga", "Ga", "Ga", "Ga", "Ga", "Ga", "Ga", "Ga", "Ga", "Ga", "Ga", "Ga", "Ga", "Ga", "Ga", "Ga", "Ga", "Ga", "Ga"], "positions_angstrom": [[-4.374, 3.26, 5.5], [-9.826, 3.26, 5.5], [-15.277, 3.26, 5.5], [-20.729, 3.26, 5.5], [-1.648, 3.615, 5.5], [-7.1, 3.615, 5.5], [-12.551, 3.615, 5.5], [-18.003, 3.615, 5.5], [-3.099, 4.341, 6.308], [-8.551, 4.341, 6.308], [-14.002, 4.341, 6.308], [-19.454, 4.341, 6.308], [-0.374, 2.534, 6.308], [-5.825, 2.534, 6.308], [-11.277, 2.534, 6.308], [-16.728, 2.534, 6.308], [-2.025, 1.386, 6.947], [-7.477, 1.386, 6.947], [-12.928, 1.386, 6.947], [-18.38, 1.386, 6.947], [-4.751, 0.906, 6.947], [-10.203, 0.906, 6.947], [-15.654, 0.906, 6.947], [-21.106, 0.906, 6.947], [-0.508, 3.21, 7.987], [-5.959, 3.21, 7.987], [-11.411, 3.21, 7.987], [-16.863, 3.21, 7.987], [-3.234, 3.666, 7.987], [-8.685, 3.666, 7.987], [-14.137, 3.666, 7.987], [-19.589, 3.666, 7.987], [-4.836, 0.157, 8.648], [-10.287, 0.157, 8.648], [-15.739, 0.157, 8.648], [-21.191, 0.157, 8.648], [-2.11, 2.135, 8.649], [-7.561, 2.135, 8.649], [-13.013, 2.135, 8.649], [-18.465, 2.135, 8.649], [-3.622, 1.395, 9.462], [-9.074, 1.395, 9.462], [-14.526, 1.395, 9.462], [-19.977, 1.395, 9.462], [-0.896, 0.897, 9.462], [-6.348, 0.897, 9.462], [-11.8, 0.897, 9.462], [-17.251, 0.897, 9.462], [-2.081, 3.188, 10.414], [-7.551, 3.199, 10.432], [-13.013, 3.17, 10.421], [-18.444, 3.173, 10.424], [-4.829, 3.705, 10.423], [-10.273, 3.685, 10.42], [-15.722, 3.682, 10.429], [-21.177, 3.7, 10.424], [-0.919, 4.481, 11.276], [-6.389, 4.472, 11.23], [-11.827, 4.445, 11.162], [-17.262, 4.437, 11.194], [-3.608, 2.43, 11.173], [-9.068, 2.411, 11.248], [-14.565, 2.389, 11.254], [-20.05, 2.411, 11.186], [-5.196, 1.39, 11.868], [-10.615, 1.357, 11.931], [-16.087, 1.347, 11.979], [-21.544, 1.369, 11.904], [-2.45, 0.926, 11.966], [-7.88, 0.978, 12.002], [-13.391, 0.901, 11.906], [-18.819, 0.906, 11.907], [-3.725, 3.24, 12.882], [-9.171, 3.29, 12.955], [-14.633, 3.208, 12.974], [-20.045, 3.176, 12.917], [-0.959, 3.643, 12.958], [-6.432, 3.688, 12.967], [-11.915, 3.633, 12.87], [-17.349, 3.636, 12.95], [-2.686, 0.123, 13.647], [-8.12, 0.157, 13.696], [-13.528, 0.121, 13.566], [-19.048, 0.102, 13.505], [-5.34, 2.181, 13.483], [-10.889, 2.176, 13.546], [-16.341, 2.15, 13.649], [-21.702, 2.106, 13.641], [-1.314, 1.267, 14.568], [-6.639, 1.336, 14.552], [-12.214, 1.249, 14.31], [-17.783, 1.29, 14.52], [-4.032, 1.04, 14.328], [-9.506, 1.092, 14.559], [-14.882, 1.027, 14.55], [-20.418, 0.91, 14.347], [-14.399, 6.376, 16.276], [-18.542, 6.407, 16.277], [-23.102, 6.341, 16.44], [-27.64, 6.198, 16.359], [-31.748, 6.314, 16.373], [-16.404, 8.061, 16.209], [-20.856, 7.839, 16.183], [-25.355, 7.761, 16.178], [-29.671, 7.953, 16.182], [-33.965, 7.836, 16.14], [-14.309, 4.05, 17.822], [-18.636, 4.043, 17.755], [-23.064, 4.011, 17.779], [-27.493, 3.917, 17.747], [-31.852, 4.013, 17.813], [-16.481, 5.623, 17.708], [-20.825, 5.502, 17.644], [-25.313, 5.46, 17.671], [-29.694, 5.537, 17.756], [-34.002, 5.546, 17.646], [-16.519, 6.12, 20.124], [-20.88, 6.12, 20.124], [-25.242, 6.12, 20.124], [-29.603, 6.12, 20.124], [-33.964, 6.12, 20.124], [-14.338, 7.632, 20.124], [-18.7, 7.632, 20.124], [-23.061, 7.632, 20.124], [-27.422, 7.632, 20.124], [-31.784, 7.632, 20.124], [-16.519, 3.828, 21.549], [-20.88, 3.828, 21.549], [-25.242, 3.828, 21.549], [-29.603, 3.828, 21.549], [-33.964, 3.828, 21.549], [-14.338, 5.341, 21.549], [-18.7, 5.341, 21.549], [-23.061, 5.341, 21.549], [-27.422, 5.341, 21.549], [-31.784, 5.341, 21.549], [-14.338, 6.12, 23.906], [-18.7, 6.12, 23.906], [-23.061, 6.12, 23.906], [-27.422, 6.12, 23.906], [-31.784, 6.12, 23.906], [-16.519, 7.632, 23.906], [-20.88, 7.632, 23.906], [-25.242, 7.632, 23.906], [-29.603, 7.632, 23.906], [-33.964, 7.632, 23.906], [-14.338, 3.828, 25.33], [-18.7, 3.828, 25.33], [-23.061, 3.828, 25.33], [-27.422, 3.828, 25.33], [-31.784, 3.828, 25.33], [-16.519, 5.341, 25.33], [-20.88, 5.341, 25.33], [-25.242, 5.341, 25.33], [-29.603, 5.341, 25.33], [-33.964, 5.341, 25.33]]}, "notes_on_the_results": {"warnings": ["Ga(010) is a costly face of α-Ga (1.32 J/m², against 0.75 for (100) by the same method), so it overstates how strongly gallium can hold."]}, "run_times": ["search of a film's placings with PET-MAD (156 atoms): 123 s on 16 vCPUs (AMD EPYC).", "r²SCAN+rVV10 relaxation of a slab, 5 runs (60 to 156 atoms): 37 to 904 s each on 16 vCPUs (AMD EPYC).", "r²SCAN+rVV10 levels of a slab (156 atoms): 120 s on 16 vCPUs (AMD EPYC)."]}